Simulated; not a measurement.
{"formula": "Cs3CoCl5", "space_group": "I4/mcm", "property": "dielectric response", "method": {"name": "r²SCAN+U+rVV10 (U = 2.3 eV on Co) finite displacements for the vibrations and the Born charges, by forces and Berry phases, and HSE06 perturbation theory for the electronic permittivity, at 0 K, in its magnetic order", "program": "dft", "known_error": "In our tests of this method on magnetic insulators in which HSE06 gave a value, most of them with a U, the electronic permittivity was typically 5% from the measured one (12 crystals, whose mean errors reached 10%), and the static one typically 7% (15, many measured at room temperature, whose mean errors reached 21%)."}, "notes": ["The indices and the reflectance, at normal incidence, hold well below the gap and above the vibrations, and the polarisability is by Clausius and Mossotti's relation. A single permittivity is a mean over directions, and the single index and the reflectance follow from the mean electronic permittivity. The principal indices are listed lowest first, and the birefringence is their spread.", "Tensors have x along a and y in the plane of a and b, and a Born tensor is that of the atom at its site's listed position, with a row for each direction of the field. An element's sites are numbered in the structure's order.", "The listed frequencies are harmonic, at Γ and transverse, with each degenerate set given once. Stability away from Γ wasn't calculated.", "The remaining notes are on the crystal's structure and ground state.", "In our tests on five chlorides and bromides, the gap in r²SCAN with a U was up to 1.5 eV too narrow.", "r²SCAN+U+rVV10 can choose the wrong magnetic order, or give one to a crystal that really has none."], "caution": "Some of these results are doubtful; see the notes after them.", "structure": {"cell": {"a": 9.081, "c": 14.465}, "sites": [["Cs", "4a", 0, 0, 0.25], ["Cs", "8h", 0.1609, 0.6609, 0], ["Co", "4b", 0, 0.5, 0.25], ["Cl", "4c", 0, 0, 0], ["Cl", "16l", 0.1429, 0.6429, 0.3423]], "relaxed_in": "r²SCAN+U+rVV10 (U = 2.3 eV on Co)", "starting_structure": "a measured one from the Crystallography Open Database"}, "values": {"static_permittivity": 5.55, "electronic_permittivity": 2.62, "ionic_permittivity": 2.93, "refractive_index": 1.62, "principal_refractive_indices": [1.618, 1.618, 1.624], "birefringence": 0.005, "reflectance_below_the_gap": 0.056, "electronic_polarisability_Å3_per_formula_unit": 25.0, "static_permittivity_tensor": [[5.41, 0, 0], [0, 5.41, 0], [0, 0, 5.84]], "electronic_permittivity_tensor": [[2.62, 0, 0], [0, 2.62, 0], [0, 0, 2.64]], "born_charges_e": [{"site": "Cs1", "mean": 1.3, "tensor": [[1.3, 0, 0], [0, 1.3, 0], [0, 0, 1.29]]}, {"site": "Cs2", "mean": 1.3, "tensor": [[1.31, 0, 0], [0, 1.31, 0], [0, 0, 1.28]]}, {"site": "Co", "mean": 1.71, "tensor": [[1.65, 0, 0], [0, 1.65, 0], [0, 0, 1.83]]}, {"site": "Cl1", "mean": -1.28, "tensor": [[-1.31, 0.07, 0], [-0.07, -1.31, 0], [0, 0, -1.21]]}, {"site": "Cl2", "mean": -1.08, "tensor": [[-1.07, -0.22, -0.22], [-0.22, -1.07, -0.22], [-0.25, -0.25, -1.12]]}], "infrared_active_frequencies_cm-1": [44, 48, 50, 73, 82, 83, 91, 122, 128, 130, 137, 313, 317], "permittivity_that_each_adds": [0.0, 0.24, 0.04, 0.15, 0.49, 0.73, 0.39, 0.14, 0.45, 0.07, 0.0, 0.14, 0.08], "other_optical_frequencies_cm-1": [28, 45, 47, 51, 51, 58, 65, 67, 69, 79, 81, 82, 88, 99, 100, 106, 115, 127, 130, 143, 287, 288, 314, 318], "highest_polar_longitudinal_frequency_cm-1": 332}, "ground_state": {"method": "r²SCAN+U+rVV10", "program": "dft", "energy_above_hull_meV_per_atom": 0, "magnetic_order": "ferromagnetic", "kind_of_order_is_decided_in_this_method": false}, "notes_on_the_results": {"notes": ["Those differ slightly, which adds to the error of any difference between the runs, and can by itself fail a check.", "Perturbation theory here doesn't take r²SCAN with spin, so the electronic permittivity is HSE06's, on the same structure. The field's k-mesh was a little too coarse. So HSE06's response is corrected by half of the change that PBEsol+U shows from that mesh to a converged one, since HSE06's electronic permittivity changed by about that share in our tests. Uncorrected, the mean electronic permittivity is 2.62.", "Of the 2.93 that the ions add to the mean permittivity, 0.73 comes from the vibration at 83 cm⁻¹ (kinetic energy 46% Cs, 43% Cl and 11% Co), 0.49 from that at 82 cm⁻¹ (91% Cl) and 0.45 from that at 128 cm⁻¹ (83% Cl and 16% Cs). The lowest vibration that adds 0.1 or more is at 48 cm⁻¹ (96% Cs), and adds 0.24. The polar vibrations' mean frequency, weighted by what each adds and taken over inverse squares, is 84 cm⁻¹.", "The lowest optical vibration's kinetic energy is 53% Cs, 31% Cl and 16% Co, and the highest one's 58% Cl and 42% Co.", "The structure's symmetry forbids piezoelectricity.", "For comparison, the crystal was relaxed again and calculated wholly in PBEsol, with a U of 3.32 eV on Co, without dispersion forces. Its volume there is 0.3% larger. Its gap on the k-mesh is then 2.88 eV. That gives a mean electronic permittivity of 2.83 and a static one of 7.46, with the lowest vibration at 25 cm⁻¹. That relaxation, and any run in PBEsol with phonons or Berry phases, count in this record's times, but not in its values.", "The remaining notes are on the crystal's structure and ground state.", "The magnetic order is undecided, since the lowest states are too close to rank with confidence.", "The gap depends on the order: in r²SCAN+U+rVV10 and on the same k-points, another state, with opposed spins and no net moment, has a gap that is 0.09 eV wider."]}, "run_times": {"this_property": ["r²SCAN+U+rVV10 finite-difference Γ-point phonons with their ground state (18 atoms, 16 k-points, spin-polarised): 2.5 min on 16 vCPUs (AMD EPYC).", "r²SCAN+U+rVV10 single point with Berry-phase polarisation (18 atoms, 3×3×3 k-mesh, spin-polarised): 29 s on 4 vCPUs (AMD EPYC).", "r²SCAN+U+rVV10 single point with Berry-phase polarisation, 13 runs (18 atoms, 3×3×3 k-mesh, spin-polarised): 10 to 25 s each on 16 vCPUs (AMD EPYC), summing to 3.7 min.", "HSE06 single point (18 atoms, 9 k-points, spin-polarised): 2.3 min on 16 vCPUs (AMD EPYC).", "HSE06 DFPT permittivity and Born charges with their ground state (18 atoms, 9 k-points, spin-polarised): 18 min on 32 vCPUs (AMD EPYC).", "PBEsol+U single point, 8 runs (18 atoms, spin-polarised): from 10 s (2×2×2 k-mesh, light settings) to 28 s (75 k-points) on 4 vCPUs (AMD EPYC), summing to 2.1 min.", "PBEsol+U search for the lowest filling of the orbitals, 3 runs (18 atoms, 9 k-points, spin-polarised, light settings): 13 to 47 s each on 4 vCPUs (AMD EPYC), summing to 75 s.", "PBEsol+U single point with band energies, 6 runs (18 atoms, 75 k-points, spin-polarised): from 16 s (bands at 22 k-points) to 22 s (bands at 37 k-points) on 16 vCPUs (AMD EPYC), summing to 1.9 min.", "PBEsol+U DFPT permittivity and Born charges with their ground state (18 atoms, 9 k-points, spin-polarised): 55 s on 16 vCPUs (AMD EPYC).", "PBEsol+U DFPT permittivity and Born charges with their ground state (18 atoms, 3×3×3 k-mesh, further k-points of its own for the field's response, spin-polarised): 66 s on 16 vCPUs (AMD EPYC).", "PBEsol+U relaxation (18 atoms, 16 k-points, spin-polarised, 5 steps): 28 s on 4 vCPUs (AMD EPYC).", "PBEsol+U DFPT Γ-point phonons, permittivity and Born charges with their ground state (18 atoms, 3×3×3 k-mesh, further k-points of its own for the field's response, spin-polarised): 2.1 min on 16 vCPUs (AMD EPYC).", "Together these used 14 vCPU-hours."]}}